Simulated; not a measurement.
{"title": "Solution and diffusion of H in amorphous Cu₅₀Zr₅₀", "host": "amorphous Cu₅₀Zr₅₀", "guest": "H", "method": "Plane-wave PAW DFT in VASP 6.6.1, as means over periodic cells of 100 to 120 atoms that learned potentials quenched. The learned potential PET-MAD-S 1.6 mapped the guest's sites and hops. r²SCAN chose among them, and relaxed the lowest site and the highest saddle. PBEsol and RPBE are single points on those structures, scaled to their own volumes of the host, and may themselves prefer others. The searches, relaxations and vibrations used 400 eV, the k-point (¼, ¼, ¼), Gaussian smearing of 0.15 eV and, for most elements, cheaper PAW files. The final single points used 500 eV, a shifted 2×2×2 mesh and smearing of 0.1 eV, extrapolated to none, with the files H_GW, Cu_GW, Zr_sv. Atoms were moved without spin. r²SCAN's final run was repeated from starting moments for the glass alone, and for another structure if that or a rough test of its own gained over 0.01 eV. The lower counts, and the other methods have no spin. r²SCAN favours moments, so a few μB in a cell needn't mean that the real glass is magnetic. The potential's own forces on the glass alone were subtracted from it, and we added weak springs against the glass's rearrangements, which it puts too low. Sites and tops were ranked by DFT's single points, less the potential's estimate of their further relaxation, and it also chose the steps of DFT's relaxations. The highest saddle was converged on DFT's forces, has a negative curvature along its mode, and was relaxed to both sides. The energies of the other sites and tops are r²SCAN's single points at structures that the potential relaxed, and so are too high, and can lie over the converged saddle. The chain's neighbours and jumps are all the potential's, and its sample of places is spread evenly over the potential's ranking.", "lab_check": "Its check against measurements missed. With zero-point terms, the main method's activation energies for H's hops in Pd–Si, Pd–Cu–Si and Fe–Ni–B were off by +32, +43 and −3%, or 26% on average, for a mark of 25% that was set beforehand. Four of those six measurements are of local hops, and against the two of long-range diffusion ours are about 50 and 80% too high. Near room temperature D was too low in all four glasses, by about 4 times (Fe–Ni–B), 30 (Pd–Si), several hundred or more (Ni–P) and 10⁵ (Ni–Zr, whose samples had less Zr and a few per cent of H). As effective barriers those are 34% too high on average, for the same mark, and their differences between the glasses were worse than a guess of none. In Pd–Si, r²SCAN's solution energy matched one that we derived from an isotherm, which is unsure by about 30%, while PBEsol's was 140% deeper and RPBE's about zero. The measured Fe–Ni glasses mostly had P or Mo too. A sample's H may fill its deepest sites, and against heavily loaded Ni–Zr and Ti–Ni our activation energies are about 70% higher.", "known_errors": "Six cells with H, O or F were repeated in r²SCAN in four ways: on a 3×3×3 mesh, at 600 eV with more exact PAW files, relaxed on the final settings, and in a second program (our DFT code). The activation energy of diffusion moved by at most 0.08 eV or 6%, and the solution energy by at most 0.03 eV or 14% for H, and 0.11 eV or 3% for O and F. The search can err by more. A harder map, from another seed, changed neither energy in three cells with H. In six with O or F it left the solution energy alone, and changed the activation energy by −7 to +3%, or once by −13% through a fall of the glass's own. In three with Cl it moved the solution energy by −0.9 to +0.2 eV (up to 70%), and the activation energy by −8 to +39%. Relaxing four more sites in DFT gave a lower total energy in 2 of 12 cells with O or F, by 8 and 24% of the activation energy, perhaps through falls of the glass's own. No other guest had these tests. They came before a further search, with the guest in each host atom's place, which a cell names if it had it. Between the cells of one glass, the activation energy of diffusion has a standard deviation of about 15%. The solution energy's is 0.06 eV for H in alloys and 0.2 eV in nitrides and carbides (of a typical 0.4 eV), 0.2 to 0.3 eV for N, O and F (about 10%), 0.3 to 0.4 eV for B, C and Cl (35 to 50%), and 0.2, 0.45 and 0.7 eV for He, S and Ar (about 20%). Br's is 0.7 eV, as large as its typical value. A smaller difference between two hosts may be chance.", "the_host": {"cells": "3 periodic cells with no surface, chosen from four or five for a low energy and no strong Bragg peak, though so small a cell can be partly ordered or demixed. Learned potentials quenched them from the melt (NEP89, under 1 GPa, at about 1 and 6 K/ps). The learned PET-MAD-S 1.6 annealed each briefly and kept whichever of 530 or more local disturbances, swaps of unlike atoms among them, lowered it, and r²SCAN relaxed it to about zero stress, in our DFT code, which also gave its density and modulus. Such a glass can still settle further, and a deposited film can be more porous, less pure or crystalline.", "atoms_in_a_cell": {"Cu": 50, "Zr": 50}, "density_g_cm3": 7.39, "rough_bulk_modulus_GPa": 120.0}, "definitions": "The guest is one added, neutral atom in a cell of fixed size. No atom is taken out, so a slow reaction with the film could end lower. Its solution energy is that of the lowest site found, over the glass and one atom's share of H₂ gas, in the same method. The activation energy of permeation is that of the highest saddle on the lowest chain of hops found that repeats without end, in whichever direction is easiest, from the same zero, and can be negative. That of diffusion is the difference of the two. Both are for a dilute guest that has found the lowest site, with no pores, surfaces or other guests, and none of the three includes vibrations. A chain restores the glass once in each period, so any easier way that leaves it changed, as by trading places with its atoms, is missed. Sites at which the potential shows that the glass has had a fall of its own aren't used. Where DFT still finds that the glass's moves at the site or the saddle lower it without the guest, that energy counts from the lower glass. The guest's own damage can hide such a fall, and none is taken out of the total energies of the chain and the other places. Vibrations are the guest's own, harmonic, with the host held, and at the saddle the two highest count. All three can be real there, since the unstable mode also moves the host. A zero-point term is to be added to its energy. D can be off by several orders of magnitude, and by most when cold. It's the chain's mean squared jump times the quantum harmonic rate from the lowest site over the highest saddle, with no tunnelling, no other sites filled and no other saddles. Its mean over the cells is geometric. A partial volume comes from the rise in pressure and the host's rough bulk modulus, and so does the estimated change at a relaxed volume, which isn't included in any value. Neighbours are at most 15% farther than the nearest atom, or 28% once each distance is divided by the sum of the two covalent radii. atoms_near gives the x, y and z from the guest, in Å, of the atoms within 3.4 Å. Charges are Bader's.", "means_over_the_cells": {"solution_energy_eV": {"r²SCAN": -0.95, "PBEsol": -0.99, "RPBE": -0.7}, "activation_energy_of_permeation_eV": {"r²SCAN": -0.34, "PBEsol": -0.42, "RPBE": -0.16}, "activation_energy_of_diffusion_eV": {"r²SCAN": 0.61, "PBEsol": 0.56, "RPBE": 0.54}, "zero-point_terms_eV": {"r²SCAN": {"solution_energy": 0.08, "activation_energy_of_permeation": 0.04, "activation_energy_of_diffusion": -0.04}}, "log10_of_D_in_m²_per_s": {"25 °C": {"r²SCAN": -16.4, "PBEsol": -15.7, "RPBE": -15.3, "spread": 1.1}, "100 °C": {"r²SCAN": -14.4, "PBEsol": -13.8, "RPBE": -13.5, "spread": 0.9}, "400 °C": {"r²SCAN": -10.8, "PBEsol": -10.5, "RPBE": -10.3, "spread": 0.5}}, "log10_of_the_ideal_gas's_pressure_in_bar_that_half_fills_the_lowest_site": {"25 °C": {"r²SCAN": -24.1, "PBEsol": -25.4, "RPBE": -15.7, "spread": 9.7}, "100 °C": {"r²SCAN": -17.9, "PBEsol": -18.9, "RPBE": -11.2, "spread": 7.8}, "400 °C": {"r²SCAN": -6.7, "PBEsol": -7.3, "RPBE": -3.0, "spread": 4.3}}}, "methods_agree_on_the_sign_of": {"solution_energy": true, "activation_energy_of_permeation": true}, "methods'_spread_as_a_%_of_the_activation_energy_of_diffusion": 11, "by_cell": {"cell 1": {"search": "On the potential, 408 starts, 100 shakes of the lower sites and 268 rough paths gave sites at 214 places over 1 Å apart, and 32 saddles.", "solution_energy_eV": {"r²SCAN": -0.93, "PBEsol": -0.97, "RPBE": -0.69}, "activation_energy_of_permeation_eV": {"r²SCAN": -0.44, "PBEsol": -0.53, "RPBE": -0.25}, "activation_energy_of_diffusion_eV": {"r²SCAN": 0.49, "PBEsol": 0.45, "RPBE": 0.45}, "r²SCAN": {"lowest_site": {"neighbours_Å": "Zr 2.02, Zr 2.05, Zr 2.07, Zr 2.08", "charge_e": -0.87, "cell's_moment_μB": {"with_the_guest": 0.0, "glass_alone": 0.0}, "wavenumbers_per_cm": "1056, 1233, 1265", "partial_volume_Å³": 2.2, "estimated_change_at_a_relaxed_volume_eV": 0.0, "host's_largest_move_Å": "Zr 0.07", "without_the_guest": "the glass relaxes back", "atoms_near": "Zr -1.80 0.38 -0.83; Zr 1.52 0.62 -1.23; Zr 0.09 -1.97 0.61; Zr 0.26 1.54 1.37; Cu 1.76 -0.58 2.42; Cu -1.08 -2.37 -1.74"}, "highest_saddle": {"neighbours_Å": "Zr 1.95, Zr 1.97, Zr 2.00", "charge_e": -0.85, "cell's_moment_μB": {"with_the_guest": 0.0, "glass_alone": 0.0}, "wavenumbers_per_cm": "648i, 1228, 1657", "partial_volume_Å³": 3.3, "estimated_change_at_a_relaxed_volume_eV": 0.0, "host's_largest_move_Å": "Zr 0.13", "without_the_guest": "the glass relaxes back", "atoms_near": "Zr -0.39 -0.85 1.71; Zr 1.22 -0.27 -1.52; Zr -1.62 0.92 -0.74; Zr 1.77 1.25 1.46; Cu 0.63 2.36 -1.28; Zr -1.51 -2.18 -0.92; Zr 2.38 -1.91 0.63"}, "total_energies_over_the_lowest_site's_on_the_searches'_settings_eV": {"an_even_sample_of_the_places": [["4 Zr", 0.07], ["1 Cu, 4 Zr", 0.22], ["4 Zr", 0.37], ["2 Cu, 3 Zr", 0.61], ["1 Cu, 3 Zr", 0.55], ["1 Cu, 3 Zr", 0.64], ["2 Cu, 2 Zr", 0.75], ["2 Cu, 2 Zr", 0.84], ["2 Cu, 2 Zr", 0.83], ["2 Cu, 2 Zr", 1.09]], "one_period_of_the_chain": [{"from": "1 Cu, 4 Zr", "site_eV": 0.36, "jump_Å": 1.6, "through": "3 Zr", "converged_saddle_eV": 0.5}, {"from": "4 Zr", "site_eV": 0.05, "jump_Å": 1.4, "through": "3 Zr", "top_eV": 0.3}, {"from": "4 Zr", "site_eV": 0.12, "jump_Å": 1.3, "through": "4 Zr", "top_eV": 0.45}, {"from": "4 Zr", "site_eV": 0.39, "jump_Å": 1.0, "through": "4 Zr", "top_eV": 0.37}, {"from": "4 Zr", "site_eV": 0.21, "jump_Å": 1.6, "through": "3 Zr", "top_eV": 0.46}, {"from": "4 Zr", "site_eV": 0.13, "jump_Å": 1.6, "through": "3 Zr", "top_eV": 0.47}, {"from": "4 Zr", "site_eV": 0.1, "jump_Å": 1.4, "through": "3 Zr", "top_eV": 0.34}, {"from": "4 Zr", "site_eV": 0.08, "jump_Å": 1.1, "through": "5 Zr", "top_eV": 0.22}, {"from": "4 Zr", "site_eV": 0.15, "jump_Å": 1.5, "through": "3 Zr", "top_eV": 0.38}, {"from": "4 Zr", "site_eV": 0.04, "jump_Å": 1.2, "saddle": "none on the potential"}, {"from": "1 Cu, 3 Zr", "site_eV": 0.42, "jump_Å": 0.7, "through": "1 Cu, 4 Zr", "top_eV": 0.42}, {"from": "1 Cu, 4 Zr", "site_eV": 0.44, "jump_Å": 1.2, "through": "1 Cu, 5 Zr", "top_eV": 0.49}, {"from": "1 Cu, 3 Zr", "site_eV": 0.4, "jump_Å": 1.7, "through": "3 Zr", "top_eV": 0.47}, {"from": "5 Zr", "site_eV": 0.2, "jump_Å": 1.6, "through": "3 Zr", "top_eV": 0.46}, {"from": "4 Zr", "site_eV": 0.24, "jump_Å": 1.4, "through": "3 Zr", "top_eV": 0.45}, {"from": "4 Zr", "site_eV": 0.21, "jump_Å": 1.4, "through": "3 Zr", "top_eV": 0.42}, {"from": "4 Zr", "site_eV": 0.24, "jump_Å": 1.3, "through": "4 Zr", "top_eV": 0.51}]}}}, "cell 2": {"search": "On the potential, 412 starts, 100 shakes of the lower sites and 300 rough paths gave sites at 235 places over 1 Å apart, and 60 saddles.", "solution_energy_eV": {"r²SCAN": -0.89, "PBEsol": -0.94, "RPBE": -0.64}, "activation_energy_of_permeation_eV": {"r²SCAN": -0.22, "PBEsol": -0.33, "RPBE": -0.04}, "activation_energy_of_diffusion_eV": {"r²SCAN": 0.67, "PBEsol": 0.61, "RPBE": 0.6}, "r²SCAN": {"lowest_site": {"neighbours_Å": "Zr 2.03, Zr 2.06, Zr 2.08, Zr 2.09", "charge_e": -0.78, "cell's_moment_μB": {"with_the_guest": 2.55, "glass_alone": 2.69}, "wavenumbers_per_cm": "1062, 1108, 1261", "partial_volume_Å³": 1.6, "estimated_change_at_a_relaxed_volume_eV": 0.0, "host's_largest_move_Å": "Zr 0.06", "without_the_guest": "the glass relaxes back", "atoms_near": "Zr 0.58 -1.43 1.32; Zr -2.02 0.36 0.14; Zr 0.31 -0.97 -1.82; Zr 0.88 1.87 0.31; Cu -0.70 1.56 -2.02; Cu 2.77 -0.11 -0.20; Cu -0.82 1.19 2.55; Cu 1.73 1.08 -2.58"}, "highest_saddle": {"neighbours_Å": "Cu 1.72, Zr 2.03, Zr 2.05, Zr 2.53", "charge_e": -0.59, "cell's_moment_μB": {"with_the_guest": 2.54, "glass_alone": 2.69}, "wavenumbers_per_cm": "540i, 844, 1541", "partial_volume_Å³": 2.3, "estimated_change_at_a_relaxed_volume_eV": 0.0, "host's_largest_move_Å": "Zr 0.17", "without_the_guest": "the glass relaxes back", "atoms_near": "Cu 0.68 1.55 0.32; Zr 1.68 -0.95 0.64; Zr -2.03 0.23 -0.19; Cu -0.85 -2.18 0.22; Zr 0.76 -0.15 -2.41; Zr -0.71 -0.21 2.57; Cu -1.35 2.93 -0.25; Cu -1.39 -1.97 -2.22"}, "total_energies_over_the_lowest_site's_on_the_searches'_settings_eV": {"an_even_sample_of_the_places": [["4 Zr", 0.1], ["4 Zr", 0.21], ["1 Cu, 3 Zr", 0.39], ["1 Cu, 3 Zr", 0.46], ["1 Cu, 4 Zr", 0.56], ["1 Cu, 3 Zr", 0.63], ["2 Cu, 3 Zr", 0.78], ["2 Cu, 3 Zr", 0.84], ["2 Cu, 2 Zr", 0.95], ["2 Cu, 2 Zr", 1.03]], "one_period_of_the_chain": [{"from": "1 Cu, 3 Zr", "site_eV": 0.58, "jump_Å": 1.3, "through": "1 Cu, 3 Zr", "converged_saddle_eV": 0.67}, {"from": "2 Cu, 3 Zr", "site_eV": 0.47, "jump_Å": 2.2, "through": "1 Cu, 3 Zr", "top_eV": 0.64}, {"from": "4 Zr", "site_eV": 0.25, "jump_Å": 1.5, "through": "3 Zr", "top_eV": 0.46}, {"from": "4 Zr", "site_eV": 0.12, "jump_Å": 1.3, "through": "3 Zr", "top_eV": 0.4}, {"from": "4 Zr", "site_eV": 0.25, "jump_Å": 1.4, "through": "4 Zr", "top_eV": 0.4}, {"from": "4 Zr", "site_eV": 0.1, "jump_Å": 1.7, "through": "1 Cu, 3 Zr", "top_eV": 0.56}, {"from": "1 Cu, 3 Zr", "site_eV": 0.56, "jump_Å": 1.3, "through": "1 Cu, 3 Zr", "top_eV": 0.56}, {"from": "5 Zr", "site_eV": 0.23, "jump_Å": 2.0, "through": "3 Zr", "top_eV": 0.69}, {"from": "4 Zr", "site_eV": 0.1, "jump_Å": 1.8, "through": "1 Cu, 3 Zr", "top_eV": 0.42}, {"from": "1 Cu, 3 Zr", "site_eV": 0.46, "jump_Å": 1.3, "through": "1 Cu, 2 Zr", "top_eV": 0.6}, {"from": "1 Cu, 3 Zr", "site_eV": 0.37, "jump_Å": 1.1, "saddle": "none on the potential"}, {"from": "4 Zr", "site_eV": 0.01, "jump_Å": 1.7, "through": "1 Cu, 3 Zr", "top_eV": 0.53}, {"from": "1 Cu, 4 Zr", "site_eV": 0.36, "jump_Å": 1.9, "through": "3 Zr", "top_eV": 0.55}, {"from": "1 Cu, 4 Zr", "site_eV": 0.26, "jump_Å": 2.3, "through": "3 Zr", "top_eV": 0.55}, {"from": "1 Cu, 3 Zr", "site_eV": 0.46, "jump_Å": 1.5, "through": "1 Cu, 3 Zr", "top_eV": 0.65}]}}}, "cell 3": {"search": "On the potential, 416 starts, 100 shakes of the lower sites and 252 rough paths gave sites at 231 places over 1 Å apart, and 35 saddles.", "solution_energy_eV": {"r²SCAN": -1.03, "PBEsol": -1.05, "RPBE": -0.77}, "activation_energy_of_permeation_eV": {"r²SCAN": -0.37, "PBEsol": -0.42, "RPBE": -0.19}, "activation_energy_of_diffusion_eV": {"r²SCAN": 0.66, "PBEsol": 0.64, "RPBE": 0.58}, "r²SCAN": {"lowest_site": {"neighbours_Å": "Zr 2.04, Zr 2.08, Zr 2.11, Zr 2.11", "charge_e": -0.79, "cell's_moment_μB": {"with_the_guest": 2.78, "glass_alone": 2.84}, "wavenumbers_per_cm": "1037, 1106, 1243", "partial_volume_Å³": 1.7, "estimated_change_at_a_relaxed_volume_eV": 0.0, "host's_largest_move_Å": "Zr 0.09", "without_the_guest": "the glass relaxes back", "atoms_near": "Zr -0.48 1.88 0.60; Zr 0.49 0.34 -2.00; Zr 1.52 -0.92 1.13; Zr -1.74 -1.13 0.36; Cu 0.34 -2.79 -0.64; Cu 2.48 1.72 0.54; Cu -2.17 0.15 -2.37; Zr -0.75 -0.12 3.31"}, "highest_saddle": {"neighbours_Å": "Zr 1.91, Zr 1.92, Zr 1.92", "charge_e": -0.78, "cell's_moment_μB": {"with_the_guest": 2.76, "glass_alone": 2.84}, "wavenumbers_per_cm": "573i, 1594, 1657", "partial_volume_Å³": 3.3, "estimated_change_at_a_relaxed_volume_eV": 0.0, "host's_largest_move_Å": "Zr 0.12", "without_the_guest": "the glass relaxes back", "atoms_near": "Zr -1.71 -0.85 -0.09; Zr 1.31 -1.08 0.90; Zr 0.51 1.40 -1.21; Cu -1.13 1.67 1.13; Cu 1.29 2.15 1.37; Zr 0.63 -1.58 -2.31; Cu -2.23 1.68 -1.39; Cu -0.35 -3.17 -0.02; Zr -0.31 0.00 3.33"}, "total_energies_over_the_lowest_site's_on_the_searches'_settings_eV": {"an_even_sample_of_the_places": [["4 Zr", 0.23], ["1 Cu, 4 Zr", 0.35], ["1 Cu, 3 Zr", 0.51], ["1 Cu, 3 Zr", 0.6], ["1 Cu, 3 Zr", 0.67], ["2 Cu, 3 Zr", 0.71], ["2 Cu, 2 Zr", 0.93], ["2 Cu, 2 Zr", 0.96], ["2 Cu, 3 Zr", 1.03], ["2 Cu, 2 Zr", 1.22]], "one_period_of_the_chain": [{"from": "1 Cu, 4 Zr", "site_eV": 0.49, "jump_Å": 1.7, "through": "3 Zr", "converged_saddle_eV": 0.65}, {"from": "4 Zr", "site_eV": 0.27, "jump_Å": 1.5, "through": "3 Zr", "top_eV": 0.52}, {"from": "4 Zr", "site_eV": 0.26, "jump_Å": 2.1, "through": "1 Cu, 3 Zr", "top_eV": 0.64}, {"from": "1 Cu, 3 Zr", "site_eV": 0.48, "jump_Å": 1.6, "through": "3 Zr", "top_eV": 0.52}, {"from": "4 Zr", "site_eV": 0.19, "jump_Å": 1.3, "through": "3 Zr", "top_eV": 0.3}, {"from": "4 Zr", "site_eV": 0.12, "jump_Å": 1.5, "through": "3 Zr", "top_eV": 0.42}, {"from": "4 Zr", "site_eV": 0.17, "jump_Å": 1.3, "through": "3 Zr", "top_eV": 0.26}, {"from": "4 Zr", "site_eV": 0.01, "jump_Å": 1.7, "through": "1 Cu, 3 Zr", "top_eV": 0.53}, {"from": "1 Cu, 4 Zr", "site_eV": 0.52, "jump_Å": 0.6, "saddle": "none on the potential"}, {"from": "1 Cu, 4 Zr", "site_eV": 0.48, "jump_Å": 1.8, "through": "1 Cu, 3 Zr", "top_eV": 0.61}, {"from": "4 Zr", "site_eV": 0.33, "jump_Å": 1.6, "through": "3 Zr", "top_eV": 0.48}, {"from": "4 Zr", "site_eV": 0.15, "jump_Å": 1.6, "through": "3 Zr", "top_eV": 0.55}, {"from": "4 Zr", "site_eV": 0.34, "jump_Å": 1.5, "through": "3 Zr", "top_eV": 0.62}, {"from": "4 Zr", "site_eV": 0.35, "jump_Å": 1.7, "through": "1 Cu, 3 Zr", "top_eV": 0.66}]}}}}, "run_times": ["r²SCAN relaxation of the glass alone, in VASP, 3 runs (100 atoms): 578 to 1,160 s each on 16 vCPUs (AMD EPYC).", "a map of the guest's sites and hops on the learned potential PET-MAD-S 1.6, 3 runs (101 atoms): 2,306 to 2,724 s each on 32 vCPUs (AMD EPYC, Intel Xeon).", "r²SCAN single points, relaxations and vibrations at the guest's sites, in VASP, 3 runs (101 atoms): 3,459 to 6,762 s each on 32 vCPUs (AMD EPYC).", "final r²SCAN single point without spin, in VASP, 9 runs (100 to 101 atoms): 1,483 to 3,402 s each on 32 vCPUs (AMD EPYC, Intel Xeon).", "final r²SCAN single point with spin, in VASP, 7 runs (100 to 101 atoms): 3,416 to 6,996 s each on 32 vCPUs (AMD EPYC, Intel Xeon).", "r²SCAN single points with and without spin, in VASP, 6 runs (101 atoms): 1,124 to 1,568 s each on 16 vCPUs (AMD EPYC, Intel Xeon).", "final PBEsol single point without spin, in VASP, 9 runs (100 to 101 atoms): 420 to 802 s each on 32 vCPUs (AMD EPYC, Intel Xeon).", "final RPBE single point without spin, in VASP, 9 runs (100 to 101 atoms): 698 to 979 s each on 32 vCPUs (AMD EPYC, Intel Xeon).", "r²SCAN relaxation of the glass with its guest taken out, in VASP, 6 runs (100 atoms): 689 to 1,109 s each on 16 vCPUs (AMD EPYC).", "r²SCAN single points, saddles and vibrations along the guest's chains of hops, in VASP, 3 runs (101 atoms): 6,300 to 7,194 s each on 32 vCPUs (AMD EPYC, Intel Xeon).", "r²SCAN single points of the guest's gas or crystal, in VASP (2 atoms): 302 s on 16 vCPUs (AMD EPYC).", "PBEsol single points of the guest's gas or crystal, in VASP (2 atoms): 202 s on 16 vCPUs (AMD EPYC).", "RPBE single points of the guest's gas or crystal, in VASP (2 atoms): 217 s on 16 vCPUs (AMD EPYC)."]}